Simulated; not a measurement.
{"material": "amorphous Al₅₆Hf₃₃Si₁₁ oxynitride with 50% N", "nominal_atomic_percent": {"Al": 23.57, "Hf": 13.89, "N": 28.96, "O": 28.96, "Si": 4.63}, "how_its_cells_were_made": "The learned potential PET-MAD-S 1.6 cooled 6 melts of about 100 atoms (starting temperature 4000 to 4400 K) at 88 to 97 K/ps, with its pressure corrected to DFT's, to 45% of their starting temperature, and then to 300 K in a few ps. VASP, in r²SCAN+rVV10 without spin, then relaxed each glass's atoms and volume at 0 K. Springs kept the hot anions from pairing. So fast a quench leaves more disorder than a real glass has, and the composition may really crystallise or unmix.", "cell": "Number 2 of 6. One cell's values scatter about the glass's.", "atoms_in_the_cell": {"Al": 24, "Hf": 13, "N": 28, "O": 28, "Si": 4}, "structure": {"method": "A learned potential's quench, last relaxed in r²SCAN+rVV10 by our DFT code.", "cubic_cell_side_angstrom": 10.53, "positions_angstrom": {"Al": [[8.63, 1.56, 1.27], [3.96, 4.19, 3.37], [8.04, 5.64, 7.87], [1.73, 0.04, 2.52], [9.75, 6.21, 2.45], [1.72, 10.07, 7.76], [0.51, 5.05, 7.02], [9.04, 6.49, 5.3], [4.36, 9.35, 2.17], [8.25, 3.89, 3.47], [6.26, 5.16, 5.39], [3.99, 6.84, 4.85], [10.3, 9.36, 6.27], [4.76, 7.14, 0.75], [3.42, 4.59, 0.24], [1.15, 8.39, 4.36], [5.69, 2.25, 4.38], [10.01, 0.7, 8.72], [5.15, 1.45, 1.17], [4.36, 9.32, 9.16], [3.14, 6.57, 7.9], [2.2, 6.37, 2.63], [9.28, 8.15, 8.79], [1.6, 2.85, 7.78]], "Hf": [[1.78, 1.53, 0.01], [6.96, 9.09, 0.84], [7.81, 2.43, 9.3], [9.96, 8.91, 1.48], [6.17, 7.79, 6.85], [5.35, 4.18, 8.59], [9.04, 0.63, 3.75], [3.7, 9.98, 5.27], [6.71, 6.67, 3.12], [7.25, 0.79, 6.47], [0.74, 3.57, 2.1], [0.67, 5.41, 9.93], [8.01, 5.76, 0.3]], "N": [[5.06, 1.12, 5.77], [10.32, 9.48, 8.08], [2.6, 7.45, 3.98], [6.22, 5.46, 7.2], [5.59, 7.99, 2.19], [1.25, 9.91, 0.79], [6.08, 2.13, 8.09], [6.94, 2.18, 0.74], [5.1, 2.82, 2.61], [5.14, 4.08, 0.16], [9.59, 1.61, 10.27], [7.61, 4.42, 9.23], [8.43, 7.35, 1.89], [2.16, 4.57, 3.04], [5.06, 5.6, 3.97], [1.29, 1.21, 8.48], [3.61, 3.03, 7.58], [7.25, 4.74, 2.08], [3.3, 10.26, 3.32], [8.52, 10.32, 1.98], [4.83, 8.35, 5.45], [3.73, 8.66, 0.45], [1.82, 3.68, 0.23], [7.28, 6.8, 5.08], [1.66, 9.63, 5.93], [9.3, 2.49, 2.86], [1.5, 3.79, 6.16], [10.04, 5.02, 1.1]], "O": [[7.2, 1.14, 4.37], [8.74, 1.49, 7.72], [9.44, 6.39, 9.36], [8.82, 8.9, 10.3], [1.36, 6.37, 7.87], [3.54, 5.38, 9.14], [6.82, 9.64, 7.12], [9.1, 10.45, 5.63], [9.34, 5.31, 3.92], [3.9, 0.14, 7.89], [3.45, 6.05, 1.29], [4.08, 3.41, 4.97], [4.49, 7.76, 8.15], [3.69, 1.26, 0.21], [5.68, 10.47, 1.79], [9.36, 5.38, 6.64], [0.32, 9.83, 3.4], [6.37, 6.9, 10.5], [1.38, 1.68, 2.08], [1.22, 7.31, 0.06], [0.54, 7.33, 2.61], [8.08, 7.45, 7.7], [0.37, 4.01, 8.48], [10.2, 7.83, 5.3], [2.43, 8.98, 8.93], [3.51, 5.67, 6.33], [6.99, 3.64, 4.76], [6.0, 9.63, 9.77]], "Si": [[6.17, 3.59, 1.42], [3.15, 4.0, 6.16], [4.61, 1.58, 7.37], [2.11, 8.68, 10.52]]}}, "density": {"method": "The volume that VASP's r²SCAN+rVV10 gave after the learned potential's quench.", "known_error": "It was 4% from the measured density (root mean square) in 45 oxide glasses and dense films.", "g_per_cm3": 5.58}, "thermal_conductivity": {"method": "Calculated by the harmonic theory of Allen and Feldman, in r²SCAN+rVV10 without spin, by our plane-wave PAW DFT code. That relaxed the cell's atoms again at its volume, to 0.003 eV/Å, and found its force constants by perturbation theory, at 500 eV and Γ. They were interpolated to 4×4×4 wavevectors, with the long-ranged forces of the Born charges. A mode's diffusivity sums its couplings to the others by the heat flux, and we gave that sum's delta function a Gaussian's standard deviation of 1.5 meV, which is four spacings of the lower half of the modes. The modes have Bose–Einstein statistics, and the structure is frozen at every temperature. Anharmonicity, the long free paths of sound waves, any electrons' heat and a film's interfaces are left out.", "known_error": "It usually reads low, and it failed its check on films. For about 55 bulk oxide glasses at room temperature, it gave a median 0.8 of the measured value, and 0.65 to 1.1 for eight in ten. About a quarter of those were measured as diffusivities, which we multiplied by our own heat capacities. For 19 oxide and nitride films the median was 0.8 too, but that range was 0.5 to 1.6, and it predicted the changes between one laboratory's films no better than assuming none. In–Zn and In–Ga–Zn oxides read 0.45 to 0.75, and no oxide of Hf or Zr could be checked. Other temperatures are nearly unchecked, and the cold values can be much lower still, as Si₃N₄'s was at 100 K.", "at_300_k_w_per_m_k": 0.829, "along_x_y_and_z_at_300_k_w_per_m_k": [0.837, 0.814, 0.837], "by_temperature_w_per_m_k": {"100 K": 0.336, "150 K": 0.506, "200 K": 0.643, "250 K": 0.749, "300 K": 0.829, "400 K": 0.936, "500 K": 0.999, "600 K": 1.04}}, "dielectric_response": {"method": "Perturbation theory in r²SCAN+rVV10 by our DFT code, on a shifted 2×2×2 mesh, with the ions' part from the harmonic modes at Γ. One soft mode can dominate that part in a cell.", "known_error": "These weren't themselves checked against measurements. In 356 oxide cells both constants were a median 2% above those of a method in VASP, whose static constant erred by about 25% against measured oxides. That one was 1.6 to 1.8 times too high for five of nine films with much La or Zr, and only 0.4 to 0.6 of the four highest measured constants, those of Nb₂O₅, SrTa₂O₆, LaLuO₃ and a bismuth borate.", "electronic_dielectric_constant": 4.23, "static_dielectric_constant": 14.3, "mean_born_charges_e": {"Al": 2.78, "Hf": 4.39, "N": -2.64, "O": -2.23, "Si": 3.13}}, "run_times": ["r²SCAN+rVV10 relaxation, perturbation theory with a field and Allen–Feldman sums in our DFT code (97 atoms): 515 s on 16 vCPUs (AMD EPYC)."]}